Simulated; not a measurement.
{"material": "amorphous La₂Si₂O₇", "defect": "interstitial F", "method": "These results are calculated by density functional theory, in the hybrid HSE06 unless a key names another functional. The film is modelled by 6 periodic cells, with no surface, which were chosen from 8 for a low energy, a wide gap and few dangling bonds. First the learned potential PET-MAD-S 1.6 quenched them from the melt at about 70 K/ps, with springs to keep hot anions from pairing. r²SCAN then aged each by keeping whichever of over 100 local disturbances lowered it, and r²SCAN+rVV10 relaxed it to zero stress. Plain r²SCAN then relaxed its atoms once more. Each site is a random hollow of a cell. The film only relaxes about the defect, and isn't melted or annealed with it, so an impurity that was there during growth may be bonded otherwise. The search can move the defect by a bond or more, and to another place at each charge. Our plane-wave PAW DFT code relaxed each charge at fixed volume and spin, first in r²SCAN (500 eV) from distorted starts and from the neighbouring charges' structures, and then in HSE06 (450 eV) from the best of those, at Γ. Spin–orbit coupling and zero-point motion are left out. Charged cells have Kumagai and Oba's correction, and vertical levels that of Gake et al., both in our own code, with the film's dielectric constants from perturbation theory in r²SCAN, at Γ in one to three of its cells.", "known_error": "In our tests, mostly on vacancies, H and main-group guests in oxides and nitrides, a site's thermodynamic level in HSE06 moved by 0.05 eV in VASP at the same structures (root mean square), by 0.2 in a cell four times as large, and by 0.2 with 60% more starts, which moved a mean of six sites by 0.1. Most hardly moved, and a few by 1 eV or more. Those starts moved HSE06's vertical levels by 0.4 eV, and formation energies in both HSE06 and r²SCAN by 0.2, apart from two sites in Si₃N₄. Where we compared them, HSE06's gaps of such cells lay from about 1.5 eV under measured ones (SiO₂ and AlN) to about 1 over (Nb₂O₅), so whether a level near an edge is in a real film's gap isn't settled.", "check_against_measurements": "In HSE06, eleven vertical levels in amorphous oxides were 0.9 eV from measured absorption, photoemission and detrapping energies (root mean square), which misses our bar of 0.6, though an absorption also has the attraction that these leave out. The error in a change was 1.2 eV, against 2.1 for predicting none. HSE06's thermodynamic levels in two silicate glasses failed against redox potentials in melts: under 80% of pairs were in order, and changes were worse than predicting none. A melt compensates each charge and these cells don't, and the errors follow the defect's charge, by about 1 eV for each unit.", "definitions": "A level is the Fermi level at which two relaxed charges are equal in energy, whatever barrier lies between them. A vertical level keeps the atoms of its first charge, and has no attraction between electron and hole. Each method's edges are its own highest filled and lowest empty levels of the same cell with nothing added. They can be tail states, and they and the film's own traps can lie on the miscoordinated atoms that a fast quench leaves. U is the level at which a charge gains an electron less that at which it loses one. It is given only at sites where every carrier is on or beside the defect, so its mean needn't be the difference of the mean levels. A carrier counts as spread if under about half of it lies in a sphere of 15 atoms' volume. So small a cell can't hold a shallow, hydrogen-like state. A state with no unpaired electron is spin-restricted. Each method has its own state of each charge, which is the lowest that it found, except that one with a spread carrier has to be 0.7 eV lower to count, and one with a carrier trapped elsewhere 0.5 eV. Charges that weren't tried can be lower, as the film itself can trap further carriers. A bond is any contact within 0.45 Å of the covalent radii's sum that no third atom bridges at over 80°. Formation energies have the Fermi level at the method's own valence edge, and exchange atoms with F₂ molecules. They leave out what the glass itself gained, where undoing the defect shows a gain.", "charges_tried": ["0", "−1"], "sites": 6, "levels": [{"charges": "0/−1", "above_valence_edge_in_hse06_ev": {"mean": 1.04, "standard_deviation": 0.2, "sites": 6}, "below_conduction_edge_in_hse06_ev": {"mean": 4.79, "standard_deviation": 0.35, "sites": 6}, "above_valence_edge_by_site_in_hse06_ev": [1.02, 0.77, 1.15, 1.27, 1.21, 0.84], "above_valence_edge_where_all_carriers_are_on_or_beside_the_defect_in_hse06_ev": {"mean": 1.0, "standard_deviation": 0.15, "sites": 3}, "above_valence_edge_in_r2scan_ev": {"mean": 0.37, "standard_deviation": 0.23, "sites": 6}, "notes_on_hse06": ["At 3 of the 6 sites the spin changes on the atoms beside the F, and hardly on the F itself.", "At 3 of the 6 sites a carrier lies mainly on the film's atoms beyond the defect's first neighbours at charge 0, in a trap that the film has anyway or that the defect made."]}], "vertical_levels": [{"from_charge": "0", "to_charge": "−1", "above_valence_edge_in_hse06_ev": {"mean": 2.83, "standard_deviation": 0.19, "sites": 3}, "below_conduction_edge_in_hse06_ev": {"mean": 3.13, "standard_deviation": 0.18, "sites": 3}, "above_valence_edge_by_site_in_hse06_ev": [2.86, null, 3.0, null, null, 2.62], "notes_on_hse06": ["At 3 of the 6 sites there is no value, as a carrier lay away from the defect, the orbital nearest the gap wasn't the defect's, the changed state wasn't found on it, or a calculation failed. The mean leaves such sites out."]}], "states_in_hse06": [{"charge": "0", "sites_by_where_its_carriers_lie": {"on or beside the defect": 3, "some trapped elsewhere in the film": 3}, "sites_where_it_is_the_lowest_of_the_charges_tried_somewhere_in_the_gap": 6, "sites_by_unpaired_electrons": {"1": 6}, "sites_by_element_with_most_spin": {"O": 6}, "the_guests_spin_and_bonds_are_of": "the 3 of these sites with no carrier elsewhere", "spin_on_the_added_F_where_the_state_has_unpaired_electrons": {"mean": 0.03, "standard_deviation": 0.04, "sites": 3}, "bonds_of_the_added_F": {"La": {"mean_number": 2.0, "mean_length_angstrom": 2.47}, "Si": {"mean_number": 0.3, "mean_length_angstrom": 1.78}}, "formation_energy_in_hse06_ev": {"mean": -1.6, "standard_deviation": 0.63, "sites": 6}, "formation_energy_in_r2scan_ev": {"mean": -1.9, "standard_deviation": 0.6, "sites": 6}}, {"charge": "−1", "sites_where_it_is_the_lowest_of_the_charges_tried_somewhere_in_the_gap": 6, "sites_by_unpaired_electrons": {"0": 6}, "bonds_of_the_added_F": {"La": {"mean_number": 2.3, "mean_length_angstrom": 2.5}, "Si": {"mean_number": 0.3, "mean_length_angstrom": 1.82}}, "formation_energy_in_hse06_ev": {"mean": -0.55, "standard_deviation": 0.64, "sites": 6}, "formation_energy_in_r2scan_ev": {"mean": -1.53, "standard_deviation": 0.57, "sites": 6}}], "film": {"cells": 6, "atoms_in_a_cell": {"La": 20, "O": 70, "Si": 20}, "atoms_of_all_its_cells_by_number_of_bonds_in_r2scan": {"La": {"6": 12, "7": 42, "8": 59, "9": 7}, "O": {"2": 26, "3": 247, "4": 147}, "Si": {"4": 120}}, "density_in_r2scan_rvv10_g_per_cm3": 4.7, "static_dielectric_constant_in_r2scan": 13.55, "electronic_dielectric_constant_in_r2scan": 3.26, "gap_in_hse06_ev": 5.83, "gap_in_r2scan_ev": 4.61, "cells_found_to_trap_one_hole_stably_with_nothing_added_in_hse06": "6 of 6", "level_of_that_hole_above_valence_edge_in_hse06_ev": {"mean": 1.02, "standard_deviation": 0.19, "sites": 6}, "cells_found_to_trap_one_electron_stably_with_nothing_added_in_hse06": "6 of 6", "level_of_that_electron_above_valence_edge_in_hse06_ev": {"mean": 5.15, "standard_deviation": 0.28, "sites": 6}}, "run_times": ["a batch of r²SCAN relaxations in our DFT code, 68 runs (110 to 111 atoms): 13 to 1,615 s each on 16 vCPUs (AMD EPYC, Intel Xeon).", "a batch of HSE06 relaxations in our DFT code, 26 runs (2 to 111 atoms): 12 to 965 s each on 16 vCPUs (AMD EPYC).", "a batch of HSE06 single points in our DFT code, 3 runs (111 atoms): 39 to 54 s each on 16 vCPUs (AMD EPYC)."]}